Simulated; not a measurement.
{"formula": "NaAlP", "space_group": "C2/m", "property": "band gap", "method": {"name": "HSE06, without phonons or spin–orbit coupling, but for the values that name the coupling", "program": "dft", "known_error": "In our tests on 27 semiconductors to which it gave under 1 eV, HSE06 missed the measured gap by 0.2 eV on average."}, "notes": ["HSE06's band edges were sought on its k-mesh, at points where the ground state's bands lie at or near their edges, and where its own levels pointed to a narrower gap. So a place that symmetry doesn't fix is usually taken from those bands, and is only rough.", "Coordinates of k are in the reciprocal axes of the conventional cell."], "structure": {"cell": {"a": 9.658, "b": 3.863, "c": 7.054, "beta": 100.74}, "sites": [["Na", "4i", 0.1238, 0, 0.345], ["Al", "4i", 0.3746, 0, 0.0499], ["P", "4i", 0.1792, 0, 0.7698]], "relaxed_in": "r²SCAN", "starting_structure": "a calculated one from the Alexandria database"}, "values": {"band_gap_eV": 0.97, "gap_type": "indirect", "valence_top_at": "near k = (1, 0.09, 0)", "conduction_bottom_at": "near k = (0, 0, 0.13)", "least_direct_gap_eV": 1.9, "least_direct_gap_at": "zone-boundary point k = (1, 0, 0)", "band_gap_with_spin_orbit_eV": 0.97}, "ground_state": {"method": "r²SCAN", "program": "dft", "energy_above_hull_meV_per_atom": 12, "band_gap_eV": 0.7, "magnetic_order": "none"}, "notes_on_the_results": {"notes": ["Spin–orbit coupling doesn't change the gap in r²SCAN on this structure, and so is taken not to change HSE06's."]}, "run_times": {"this_property": ["HSE06 single point with band energies (6 atoms, 147 k-points, bands at 9 k-points): 12 s on 16 vCPUs (AMD EPYC).", "r²SCAN+SOC single point with band energies (6 atoms, 120 k-points, with a search for the band edges over many further k-points): 5 s on 16 vCPUs (AMD EPYC).", "Together these used 4.5 vCPU-minutes.", "Of these, the runs added for a study of the band edges with spin–orbit coupling (methods run: r²SCAN+SOC) used 80 vCPU-seconds.", "A calculation may also rest on runs that weren't added for it."]}}